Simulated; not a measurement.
{"formula": "CuZn2AlS4", "space_group": "I-42m", "property": "point defect", "of": {"defect": "F on S's site"}, "method": {"name": "r²SCAN supercell at one k-point, searched from several starting structures in PBEsol, corrected for its size, and set against HSE06's band edges", "program": "VASP 6.6.1, with our DFT code for the band edges and the permittivity, and pydefect 0.10.1 for the correction", "known_error": "Twenty donors' levels were 0.15 eV from measured ones on average, but the seven deeper than 0.1 eV were 0.4 off and the worst 1.4; formation energies were 0.5 eV off for Schottky and Frenkel pairs, nearly all in halides, and a like calculation of neutral oxygen vacancies was 0.8 eV off."}, "notes": ["Charges from +1 to −1 were calculated, in a supercell of 48 atoms whose images lie 10.0 Å apart. There, at one mean-value k-point, away from Γ, VASP relaxed ten defect structures with PBEsol, and then, with r²SCAN, the best at each charge that the defect held. A relaxation stops, often at its first step in the second functional, once it is predicted to gain under 4 meV more in the first or 8 meV in the second, and that gain is counted. One that runs out of steps may have up to 50 meV left. The size correction (after Kumagai and Oba) uses a static permittivity of 8.3.", "F₂ is taken as no richer than at 1000 K and 1 bar, and all else is at 0 K.", "The remaining notes are on the crystal's structure and ground state.", "r²SCAN puts Cu's and Ag's filled d levels too high, so such a compound's gap is typically 0.6 to 1.1 eV too narrow, and can close."], "caution": "Some of these results are doubtful; see the notes after them.", "structure": {"cell": {"a": 5.343, "c": 10.63}, "sites": [["Cu", "2a", 0, 0, 0], ["Zn", "4d", 0, 0.5, 0.25], ["Al", "2b", 0, 0, 0.5], ["S", "8i", 0.2463, 0.2463, 0.3786]], "relaxed_in": "r²SCAN", "starting_structure": "a calculated one, made by putting other elements into a structure from the Materials Project or the Crystallography Open Database and relaxing it with the learned potential PET-OMat"}, "values": {"host_band_gap_eV": 3.08, "stable_charges": [1, -1], "transition_levels": [{"charges": "+1/-1", "above_valence_band_eV": 2.08, "below_conduction_band_eV": 1.0}], "formation_energy_with_fermi_level_at_valence_band_top_eV": {"+1": 0.55, "-1": 4.7}, "formation_energy_with_fermi_level_in_mid_gap_eV": 2.09, "growth_for_these_energies": {"favours_the_defect": "most", "chemical_potentials_from_elements_at_0_K_eV": {"F": -4.74, "S": -1.31}, "in_equilibrium_with": ["elemental Cu", "solid ZnS from the Materials Project", "solid AlF₃ from the Materials Project", "solid ZnAl₂S₄ from the Materials Project"]}}, "ground_state": {"method": "r²SCAN", "program": "our DFT code", "energy_above_hull_meV_per_atom": 1, "magnetic_order": "none"}, "notes_on_the_results": {"notes": ["Aligned by the mean electrostatic potential, HSE06's valence-band top lies 0.75 eV below r²SCAN's, and its conduction-band bottom 0.12 eV above r²SCAN's, whose gap is 2.21 eV with the supercell's settings. Unless it is said below, a deep level stays put while those edges move, so its depth changes by that edge's shift.", "The level (+1/−1) takes more than one electron at once (negative U), and there the charge 0 lies 0.16 eV higher with its electron self-trapped (and its self-interaction taken out).", "At a charge of +1, it has 1 Al at 1.71 Å, where S had 1 Al at 2.26 Å, 1 Cu at 2.31 Å and 2 Zn at 2.33 Å (of which 1 Cu is now 3.17 Å away and 2 Zn are now 2.92 Å away), and lies 0.5 Å off the site. At a charge of −1, it has 1 Al at 1.69 Å and 1 Cu at 2.49 Å, where S had 1 Al at 2.26 Å, 1 Cu at 2.31 Å and 2 Zn at 2.33 Å (of which 2 Zn are now 2.82 to 2.87 Å away), and lies 1.1 Å off the site.", "The following capture's numbers are only for information, and aren't settled, since one of its two states is never stable. At a charge of 0 the defect can capture a hole from the valence-band top, which frees 2.24 eV. The atoms then move, by 8.4 amu^½ Å in mass-weighted distance, and give 1.20 eV to phonons, so the emission peaks at 1.04 eV. Of that relaxation, 0.12 eV is the correction for the cell's size, mostly for the ions' polarisation beyond it. The motion and its forces are only those within the cell. By the forces that set off that motion, the phonons' mean energy is 20 meV, and so the Huang–Rhys factor is 59. That makes the band 0.37 eV wide at half its height in the cold, and 0.60 eV at 300 K. The two states' parabolas cross 0.22 eV up, which is the classical barrier to capture without light. Any error in HSE06's gap passes into these energies. This capture is at the level (+1/0), 2.24 eV above the valence-band top and 0.84 eV below the conduction-band bottom. That isn't among the levels above, since the state at a charge of 0 misses being stable by 0.16 eV where it comes nearest. In that state the electron traps itself. It is shared by two Zn, which close from 4.46 to 3.15 Å and hold 21% of its orbital each.", "With the Fermi level at the valence-band top, the formation energy is 2.79 eV at a charge of 0. By these runs that charge is never stable.", "Only the nearest neighbours are listed, so longer bonds may be left out. HSE06 often makes so wide a gap too narrow, by a few tenths of an eV or, in the widest, by over 2 eV, so levels may lie further from one edge or both than is given, and one just inside the true gap may be missed. The edges' error also passes into the formation energies of charged states, and of those with a shallow or localised carrier."]}, "run_times": {"this_property": ["Our DFT code, r²SCAN single point (8 atoms, 75 k-points): 4 s on 4 vCPUs (AMD EPYC).", "Our DFT code, HSE06 single point (8 atoms, 75 k-points): 24 s on 16 vCPUs (AMD EPYC).", "Our DFT code, r²SCAN single point with band energies (8 atoms, 147 k-points, bands at 4 k-points): 7 s on 4 vCPUs (AMD EPYC).", "Our DFT code, r²SCAN DFPT Γ-point phonons, permittivity and Born charges with their ground state (8 atoms, 5×5×5 k-mesh, further k-points of its own for the field's response): 45 s on 4 vCPUs (AMD EPYC 9R45).", "pydefect, finite-size charge corrections, 13 runs: 2 to 3 s each on 4 vCPUs (AMD EPYC), summing to 34 s.", "Its runs, timed or not, include those on the perfect crystal, and any on an element, but not those behind its hull of competing phases."]}}